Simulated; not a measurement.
{"formula": "YMn6GaGe5", "space_group": "P-6m2", "property": "orbital make-up of the electronic states", "method": {"name": "r²SCAN, with Löwdin's projections of the states", "program": "our DFT code", "known_error": "In our tests on 61 crystals, our DFT code and VASP agreed within 0.05 eV on a centre and 1 point on a share nine times in ten, but another choice of orbitals often changes a share by 10 to 60% of itself, and typically moves a centre by 0.1 eV, or by 0.3 for an early metal's d and 0.7 for a metal's p."}, "notes": ["Our DFT code projects the states on free atoms' orbitals, made orthogonal by Löwdin's method, and our own script averages over energy, so counts and shares are approximate.", "A shell's centre is the mean energy of the middle 80% of its filled states, over all its element's atoms, and its marks are the means around their 10% and 90% points. Its count includes its share of the bonds, so a formally empty shell has one too.", "Energies are from the Fermi level, and states are counted down to −12 eV, or −17 for Y 4d, Ga 4s, Ga 4p, Ge 4s and Ge 4p. A shell may have gaps between its marks, so its centre is a mean and needn't be a level. Weight in a distant band can pull a mark far out, and the centre too.", "Densities of states are of both spins, and are converged to about 5%, except beside narrow peaks and in dips. Those at the Fermi level are averaged over about 0.1 eV, so beside a steep edge they take in its tail.", "The rest of the states lies in shells that aren't named, such as most elements' outer s, or in no orbital, as between the atoms. Most metals' empty p shells aren't projected on, so their neighbours' counts and shares take in part of that weight.", "The d shell of Y is wide enough to take in part of the neighbours' states, so its weight in the filled states and at the Fermi level can be too high.", "The remaining notes are on the crystal's structure and ground state.", "r²SCAN can give a metal moments that are too large, or that the real one lacks, and can choose the wrong order.", "r²SCAN's large moments on Mn made several metals' volumes over 5% too large in our tests."], "caution": "The crystal's structure or ground state is in some doubt; see the notes after the results.", "structure": {"cell": {"a": 5.284, "c": 8.233}, "sites": [["Y", "1a", 0, 0, 0], ["Mn", "6n", 0.5006, 0.4994, 0.2502], ["Ga", "1d", "1/3", "2/3", 0.5], ["Ge", "1c", "1/3", "2/3", 0], ["Ge", "1e", "2/3", "1/3", 0], ["Ge", "1f", "2/3", "1/3", 0.5], ["Ge", "2g", 0, 0, 0.3476]], "relaxed_in": "r²SCAN", "starting_structure": "a calculated one, made by putting other elements into a structure from the Materials Project or the Crystallography Open Database and relaxing it with the learned potential PET-OMat"}, "values": {"filled_shells": {"Y 4d": {"electrons_per_atom": 2.4, "centre_eV": -2.98, "lower_mark_eV": -8.6, "upper_mark_eV": -0.4}, "Mn 3d": {"electrons_per_atom": 5.8, "centre_eV": -2.46, "lower_mark_eV": -4.3, "upper_mark_eV": -0.7}, "Ga 4s": {"electrons_per_atom": 1.3, "centre_eV": -6.51, "lower_mark_eV": -9.3, "upper_mark_eV": -2.7}, "Ga 4p": {"electrons_per_atom": 2.3, "centre_eV": -3.64, "lower_mark_eV": -9.5, "upper_mark_eV": -1.0}, "Ge 4s": {"electrons_per_atom": 1.4, "centre_eV": -8.9, "lower_mark_eV": -11.1, "upper_mark_eV": -4.1}, "Ge 4p": {"electrons_per_atom": 3.0, "centre_eV": -3.38, "lower_mark_eV": -6.9, "upper_mark_eV": -0.9}}, "states_at_the_fermi_level_per_eV_per_atom": 0.55, "mean_states_per_eV_per_atom_in_ranges_from_the_fermi_level": {"−1.5 to 0 eV": 0.68, "−0.3 to 0 eV": 0.58, "0 to 0.3 eV": 0.51, "0 to 1.5 eV": 0.55}, "shares_at_the_fermi_level_percent": {"Mn 3d": 64, "Ge 4p": 18, "Y 4d": 8, "Ga 4p": 2, "Ge 4s": 2, "Ga 4s": 1, "the rest": 6}, "states_at_the_fermi_level_per_eV_per_atom_of_its_element": {"Y 4d": 0.57, "Mn 3d": 0.75, "Ga 4s": 0.043, "Ga 4p": 0.17, "Ge 4s": 0.027, "Ge 4p": 0.25}}, "ground_state": {"method": "r²SCAN", "program": "our DFT code", "energy_above_hull_meV_per_atom": 42, "magnetic_order": "antiferromagnetic"}, "notes_on_the_results": {"notes": ["Within 1.5 eV of the Fermi level the density of states, per eV and atom and averaged over about 0.1 eV, is highest (0.84) at −1.10 eV. Within 1.5 eV of the Fermi level it is lowest (0.30) at +0.45 eV.", "The remaining notes are on the crystal's structure and ground state.", "In its magnetic order, a distortion strains the crystal by up to 0.3% and shifts atoms by up to 0.09 Å, which is averaged out in the structure that is given."]}, "run_times": {"this_property": ["Our DFT code, r²SCAN single point with density of states (26 atoms, 7×7×7 k-mesh, 13×13×13 k-mesh for the density of states, spin-polarised): 8.8 min on 16 vCPUs (AMD EPYC)."]}}